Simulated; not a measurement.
{"material": "amorphous SiO₂/largely crystalline HfO₂ with an oxide layer of 50% Ra and 50% Zr, at 10.9×10¹⁴ cations/cm²", "family": "thinner and thicker dipole layers between amorphous silica and largely crystalline hafnia", "design": {"dopant": "Ra", "codopant": "Zr", "share": 50, "cations": 12}, "added_cations_1e14_per_cm2": {"Ra": 5.44, "Zr": 5.44}, "method": "Learned potentials made this structure. NEP89 quenched the two films, and PET-MAD relaxed them, and then, with every mass set to 25 u, melted the middle of the stack at 5000 K, held it at 3200 K for 4.5 ps, cooled it to 1400 K in 9 ps and then to 100 K, and relaxed it. r²SCAN at 500 eV (PAW, Γ point, dipole correction) then relaxed it for up to 12 steps, towards 0.12 eV/Å. Atoms tagged 0 stayed where the potentials put them, and those tagged 2 moved as one body. The undoped stacks' and crystalline oxides' values were calculated beforehand in the DFT code, with the same PAW files. A threshold shift is the vacuum step of a blank, which is the same stack with a layer of HfO₂, less this stack's. The blank's layer has as many cations as this one. What HSE06 adds to the blank is taken from a blank with eight. No cell was tested for whether bonds still join the silica to the hafnia.", "check_against_measurements": "At this dose the method failed its check. With La, Al and Y, mean shifts from the blank were 0.37 V off, where predicting no shift gives 0.29, though the three came out in the measured order. From the stack with no layer, which wasn't the check's zero, they were 0.20 V off. The measured values were interpolated or scaled from other doses, and the other elements and quantities are unchecked at this one. No measured shift was compared for Ra. No measured shift was compared for Zr.", "limits": "There is no silicon channel, gate metal or fixed charge, and the layer was put at the interface by hand. The potentials have no explicit long-range electrostatics. PET-MAD's energies favour large dipoles more than r²SCAN's do, so it probably exaggerates differences between layers. The slab's free faces can set its gap. The melt's height is fixed by an assumed volume for each oxide, which the added thickness mostly repeats.", "note": "This is one small glass. Its step scatters from glass to glass by 0.6 to 1.2 V, depending on the layer, so only the mean of many is a prediction. A state's shares are as the DFT code divides it among the atoms, and another division would give other shares.", "zero_of_the_shifts": "The blank only adds HfO₂ to HfO₂, which should shift nothing, yet its vacuum step lies 0.41 ± 0.05 V from that of the stack with no layer, for an unknown cause. So the zero of these shifts is unsure by about that much, and those from the blank were mostly more negative than the measured ones.", "threshold_shift_of_all_cells_V": {"mean": -0.946, "standard_error": 0.072, "cells": 127, "mean_from_the_stack_with_no_layer": -0.534}, "r2SCAN": {"vacuum_step_hafnia_less_silica_eV": 0.352, "slab_gap_eV": 3.409, "highest_filled_state_shares": {"O": 0.95, "Si": 0.0, "Hf": 0.05, "Ra": 0.0, "Zr": 0.0}, "lowest_empty_state_shares": {"O": 0.5, "Si": 0.04, "Hf": 0.0, "Ra": 0.08, "Zr": 0.38}, "threshold_shift_V": -2.146, "largest_force_left_eV_per_angstrom": 0.065, "dopants": {"Ra": {"effective_coordination_number": 6.19, "oxygen_bond_angstrom": 2.824, "share_of_its_oxygens_on_Si": 0.44, "share_of_its_oxygens_on_Hf": 0.39}, "Zr": {"effective_coordination_number": 4.36, "oxygen_bond_angstrom": 2.015, "share_of_its_oxygens_on_Si": 0.42, "share_of_its_oxygens_on_Hf": 0.33}}, "Si_O_Si_bridges": 42, "oxygens_on_one_Si": 12, "O_O_bonds": 0}, "structure_from_the_learned_potentials": {"cell_angstrom": [10.5, 10.5, 32.0], "elements": "O O O O O O O O O O Si O O Si O Si O Si Si Si O O Si O Si Si O O O O O O O O O Si Si Si Si O O O O Si Si Si Si O O O O O O Si O Si Si Si O Si Si O O O Si O O O O O O O O O Hf O O Hf O O O O Hf Hf O Hf Hf O O O O O O O Hf Hf Hf O O O Hf O O O O Hf O O O O O Hf Hf O O O O Hf O O O Hf Hf O O Hf Hf O O O Hf O Hf O O Hf Hf O Hf O Hf O O O O O Ra Ra Zr Zr O O Zr Zr Ra O O O O O O O Zr O Ra Ra O O Ra O O Zr O O", "tags": "111111010110011001101100110001111110100000001100101011010100010101000000212212122222111121121111122112211112221212222211212122112222211111212211111111111111111111111111111111", "positions_angstrom": [[2.042, 4.914, 12.195], [3.699, 6.406, 13.581], [9.446, 9.716, 11.189], [1.195, 0.456, 10.394], [9.962, 4.976, 11.437], [4.654, 5.778, 16.096], [4.453, 9.65, 7.147], [3.98, 1.15, 14.054], [8.537, 1.467, 6.698], [8.706, 7.158, 11.056], [3.641, 5.275, 12.323], [7.376, 3.233, 5.385], [0.946, 4.693, 7.387], [4.879, 6.556, 14.722], [5.728, 0.201, 10.986], [6.876, 3.673, 9.308], [5.668, 2.308, 6.91], [5.232, 8.952, 16.437], [1.605, 1.996, 10.644], [7.638, 4.477, 6.426], [7.574, 4.699, 10.387], [6.948, 2.138, 9.899], [7.037, 1.801, 6.17], [3.736, 7.984, 9.206], [2.936, 0.7, 12.826], [10.315, 10.234, 9.927], [4.227, 7.091, 6.799], [0.634, 2.072, 6.978], [2.06, 8.692, 7.28], [8.819, 8.435, 13.418], [4.513, 4.097, 12.884], [4.12, 5.901, 10.893], [2.405, 1.586, 16.142], [0.571, 2.683, 11.705], [0.728, 9.922, 17.396], [10.15, 5.696, 7.411], [9.618, 8.239, 11.961], [1.544, 3.213, 7.716], [5.978, 0.838, 9.557], [6.539, 0.26, 5.793], [0.088, 8.867, 9.112], [5.784, 6.479, 8.776], [7.687, 3.846, 7.924], [4.573, 2.698, 8.036], [5.136, 9.464, 11.842], [4.799, 7.046, 9.983], [0.469, 8.68, 7.53], [9.09, 5.178, 6.285], [5.452, 8.075, 11.088], [5.279, 3.87, 8.951], [3.6, 9.792, 12.266], [10.352, 9.984, 6.755], [4.219, 10.217, 16.422], [3.894, 1.184, 15.723], [9.738, 0.863, 8.885], [0.58, 4.226, 12.292], [5.798, 6.813, 7.168], [8.939, 5.686, 10.414], [4.536, 1.378, 8.992], [9.944, 0.983, 7.285], [3.575, 8.362, 7.617], [0.571, 7.825, 12.383], [6.461, 5.6, 6.339], [6.403, 6.513, 14.146], [6.073, 9.755, 7.01], [4.973, 8.109, 17.743], [9.519, 5.755, 8.904], [6.605, 8.215, 6.858], [3.15, 3.108, 7.375], [6.627, 10.364, 8.426], [1.504, 2.949, 9.304], [10.481, 7.232, 7.013], [4.672, 1.371, 24.798], [1.195, 5.151, 20.869], [1.17, 8.092, 26.187], [1.167, 9.346, 24.604], [2.966, 6.363, 19.181], [6.418, 5.507, 25.087], [6.36, 2.689, 22.592], [1.172, 6.62, 24.799], [6.418, 4.133, 26.557], [8.166, 9.348, 24.604], [9.919, 5.509, 25.087], [4.671, 2.84, 26.189], [4.57, 2.492, 20.723], [1.148, 3.837, 22.48], [9.935, 1.268, 21.223], [9.97, 5.244, 22.908], [8.169, 6.623, 24.797], [4.675, 5.214, 20.998], [1.145, 2.42, 20.974], [1.172, 4.095, 24.607], [6.432, 7.955, 22.669], [6.418, 10.484, 22.882], [2.964, 6.487, 21.33], [1.16, 9.08, 22.496], [2.853, 1.276, 21.269], [2.921, 1.693, 26.615], [2.919, 4.134, 26.565], [9.91, 7.968, 22.684], [8.158, 3.808, 22.524], [9.914, 1.694, 26.614], [2.921, 6.944, 26.615], [8.205, 5.142, 21.012], [8.186, 2.448, 20.913], [6.449, 6.467, 21.213], [9.912, 6.296, 19.1], [6.419, 9.384, 26.562], [8.17, 1.376, 24.788], [4.669, 6.623, 24.796], [2.896, 0.01, 22.92], [9.917, 0.258, 25.088], [4.667, 3.844, 22.467], [6.418, 6.942, 26.614], [9.919, 6.944, 26.613], [4.675, 9.347, 24.602], [4.666, 4.095, 24.606], [2.919, 0.258, 25.087], [2.942, 7.985, 22.722], [2.945, 2.723, 22.705], [1.168, 1.371, 24.804], [4.698, 9.104, 22.459], [4.671, 8.092, 26.187], [9.914, 10.491, 22.891], [2.92, 9.385, 26.556], [8.169, 2.842, 26.183], [6.415, 1.222, 21.142], [6.429, 5.227, 22.918], [8.169, 4.1, 24.601], [6.424, 1.691, 26.612], [8.168, 8.092, 26.188], [9.918, 4.136, 26.558], [6.422, 0.255, 25.086], [2.892, 5.228, 22.935], [9.885, 1.276, 19.093], [9.907, 6.495, 21.231], [8.16, 9.088, 22.475], [8.191, 7.702, 20.847], [1.169, 2.844, 26.191], [4.671, 7.697, 20.866], [2.92, 5.506, 25.092], [9.914, 9.385, 26.559], [1.202, 7.681, 20.892], [4.613, 10.469, 20.936], [2.802, 1.276, 18.967], [1.478, 0.516, 13.49], [6.457, 2.474, 13.033], [1.286, 8.39, 14.828], [0.827, 1.428, 17.701], [4.573, 2.205, 18.563], [4.973, 2.152, 16.386], [1.466, 6.372, 16.797], [1.128, 5.514, 18.559], [4.775, 6.025, 18.285], [2.637, 9.074, 18.875], [9.904, 2.716, 22.73], [4.75, 8.175, 15.059], [2.958, 1.797, 11.588], [0.214, 3.908, 13.84], [6.077, 9.618, 13.14], [4.373, 4.09, 18.186], [6.513, 6.056, 19.106], [10.399, 1.835, 14.117], [8.708, 1.413, 13.548], [8.299, 3.689, 18.619], [2.41, 4.273, 15.58], [0.871, 3.66, 17.904], [6.83, 9.176, 16.117], [8.761, 9.187, 18.5], [10.171, 1.788, 16.057], [6.364, 1.506, 19.036], [7.081, 8.398, 14.236], [8.134, 10.409, 20.901], [1.192, 10.388, 20.931]]}, "structure_after_r2SCAN": {"cell_angstrom": [10.5, 10.5, 32.0], "elements": "O O O O O O O O O O Si O O Si O Si O Si Si Si O O Si O Si Si O O O O O O O O O Si Si Si Si O O O O Si Si Si Si O O O O O O Si O Si Si Si O Si Si O O O Si O O O O O O O O O Hf O O Hf O O O O Hf Hf O Hf Hf O O O O O O O Hf Hf Hf O O O Hf O O O O Hf O O O O O Hf Hf O O O O Hf O O O Hf Hf O O Hf Hf O O O Hf O Hf O O Hf Hf O Hf O Hf O O O O O Ra Ra Zr Zr O O Zr Zr Ra O O O O O O O Zr O Ra Ra O O Ra O O Zr O O", "tags": "111111010110011001101100110001111110100000001100101011010100010101000000212212122222111121121111122112211112221212222211212122112222211111212211111111111111111111111111111111", "positions_angstrom": [[2.069, 4.752, 12.045], [3.728, 6.2, 13.447], [9.409, 9.692, 11.163], [1.203, 0.406, 10.32], [9.969, 4.93, 11.397], [4.857, 5.641, 15.883], [4.453, 9.65, 7.147], [3.958, 1.0, 13.846], [8.537, 1.467, 6.698], [8.673, 7.132, 11.046], [3.665, 5.104, 12.177], [7.376, 3.233, 5.385], [0.946, 4.693, 7.387], [4.946, 6.446, 14.519], [5.722, 0.158, 10.951], [6.876, 3.673, 9.308], [5.668, 2.308, 6.91], [5.127, 8.85, 16.213], [1.592, 1.944, 10.6], [7.638, 4.477, 6.426], [7.567, 4.707, 10.361], [6.952, 2.13, 9.864], [7.037, 1.801, 6.17], [3.736, 7.984, 9.206], [2.9, 0.559, 12.655], [10.292, 10.221, 9.927], [4.227, 7.091, 6.799], [0.634, 2.072, 6.978], [2.06, 8.692, 7.28], [8.927, 8.379, 13.405], [4.582, 3.92, 12.637], [4.086, 5.835, 10.78], [2.249, 1.51, 15.764], [0.531, 2.599, 11.637], [0.629, 9.937, 17.063], [10.15, 5.696, 7.411], [9.639, 8.205, 11.902], [1.544, 3.213, 7.716], [5.978, 0.838, 9.557], [6.539, 0.26, 5.793], [0.088, 8.867, 9.112], [5.784, 6.479, 8.776], [7.687, 3.846, 7.924], [4.573, 2.698, 8.036], [5.15, 9.402, 11.789], [4.787, 7.018, 9.969], [0.469, 8.68, 7.53], [9.09, 5.178, 6.285], [5.489, 8.002, 11.067], [5.279, 3.87, 8.951], [3.581, 9.661, 12.101], [10.352, 9.984, 6.755], [4.063, 10.079, 16.166], [3.755, 1.052, 15.49], [9.738, 0.863, 8.885], [0.584, 4.142, 12.225], [5.798, 6.813, 7.168], [8.931, 5.664, 10.416], [4.536, 1.378, 8.992], [9.944, 0.983, 7.285], [3.575, 8.362, 7.617], [0.613, 7.769, 12.178], [6.461, 5.6, 6.339], [6.452, 6.485, 13.892], [6.073, 9.755, 7.01], [4.864, 8.002, 17.511], [9.519, 5.755, 8.904], [6.605, 8.215, 6.858], [3.15, 3.108, 7.375], [6.627, 10.364, 8.426], [1.504, 2.949, 9.304], [10.481, 7.232, 7.013], [4.654, 1.348, 24.49], [1.179, 5.121, 20.58], [1.152, 8.069, 25.879], [1.149, 9.323, 24.296], [2.946, 6.341, 18.935], [6.4, 5.484, 24.779], [6.332, 2.671, 22.298], [1.154, 6.597, 24.491], [6.4, 4.11, 26.249], [8.148, 9.325, 24.296], [9.901, 5.486, 24.779], [4.653, 2.817, 25.881], [4.542, 2.468, 20.437], [1.131, 3.812, 22.178], [9.911, 1.248, 20.936], [9.958, 5.223, 22.608], [8.151, 6.6, 24.489], [4.664, 5.174, 20.666], [1.13, 2.396, 20.683], [1.155, 4.072, 24.299], [6.421, 7.931, 22.379], [6.394, 10.466, 22.577], [2.95, 6.469, 21.046], [1.134, 9.051, 22.196], [2.828, 1.242, 20.978], [2.903, 1.67, 26.307], [2.901, 4.111, 26.257], [9.882, 7.941, 22.384], [8.142, 3.785, 22.219], [9.897, 1.671, 26.306], [2.903, 6.921, 26.307], [8.2, 5.118, 20.726], [8.167, 2.425, 20.648], [6.448, 6.441, 20.917], [9.909, 6.26, 18.801], [6.401, 9.361, 26.254], [8.152, 1.353, 24.48], [4.652, 6.6, 24.488], [2.88, -0.011, 22.62], [9.899, 0.235, 24.78], [4.644, 3.82, 22.159], [6.4, 6.918, 26.306], [9.901, 6.921, 26.305], [4.658, 9.324, 24.294], [4.649, 4.072, 24.298], [2.901, 0.235, 24.779], [2.93, 7.975, 22.425], [2.928, 2.695, 22.409], [1.15, 1.348, 24.496], [4.687, 9.081, 22.147], [4.653, 8.069, 25.879], [9.896, 10.463, 22.596], [2.902, 9.362, 26.248], [8.151, 2.819, 25.875], [6.416, 1.21, 20.846], [6.401, 5.205, 22.612], [8.152, 4.077, 24.293], [6.406, 1.668, 26.304], [8.151, 8.069, 25.88], [9.9, 4.112, 26.25], [6.404, 0.232, 24.778], [2.887, 5.202, 22.635], [9.837, 1.252, 18.846], [9.879, 6.47, 20.918], [8.139, 9.058, 22.173], [8.166, 7.687, 20.546], [1.151, 2.821, 25.883], [4.671, 7.66, 20.585], [2.902, 5.483, 24.784], [9.896, 9.362, 26.251], [1.181, 7.645, 20.629], [4.591, 10.441, 20.623], [2.77, 1.243, 18.649], [1.45, 0.362, 13.299], [6.423, 2.236, 13.224], [1.415, 8.266, 14.636], [0.777, 1.398, 17.474], [4.539, 2.176, 18.321], [4.844, 2.039, 16.11], [1.557, 6.343, 16.552], [1.14, 5.474, 18.295], [4.751, 5.936, 18.071], [2.562, 9.007, 18.612], [9.892, 2.695, 22.441], [4.692, 8.049, 14.841], [2.956, 1.717, 11.481], [0.26, 3.846, 13.772], [6.09, 9.584, 13.081], [4.17, 4.031, 17.895], [6.506, 5.968, 18.824], [10.459, 1.75, 14.061], [8.795, 1.326, 13.416], [8.365, 3.687, 18.323], [2.559, 4.183, 15.41], [0.879, 3.628, 17.666], [6.732, 9.127, 15.958], [8.663, 9.26, 18.259], [10.01, 1.889, 15.945], [6.35, 1.485, 18.752], [7.135, 8.338, 14.119], [8.113, 10.389, 20.623], [1.174, 10.363, 20.643]]}, "run_times": ["melt and quench of 2 cells with the learned potential PET-MAD, 64 runs (174 atoms): 2,303 to 6,166 s each on 4 vCPUs (AMD EPYC, Intel Xeon).", "r²SCAN relaxation, 127 runs (174 atoms): 258 to 2,136 s each on 16 vCPUs (AMD EPYC, Intel Xeon).", "HSE06 single point, 4 runs (174 atoms): 678 to 1,135 s each on 16 vCPUs (AMD EPYC)."]}